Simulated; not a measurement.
{"formula": "Bi3InO6", "space_group": "R-3", "property": "infrared spectrum", "method": {"name": "r²SCAN, from the harmonic vibrations at Γ and the Born charges", "program": "dft", "known_error": "In our tests of r²SCAN on 200 measured infrared and Raman lines of 41 crystals, half of the frequencies were within 1.6% and nine in ten within 7%, soft ones worst, but no intensity was compared with a measurement."}, "notes": ["By symmetry, the optical modes are 9Ag + 9Eg, seen in Raman spectra alone; and 10Au + 10Eu, seen in infrared spectra alone.", "Only a few kinds of bond are examined in naming a mode's motion, so it may also stretch others.", "The lines are at their harmonic, transverse frequencies. Stability away from Γ wasn't calculated. Intensities are areas, averaged over directions and for a mole of the formula as it's written. A relative one has the largest as 100, and is null where symmetry forbids the line. Brackets give the direction of the field that is absorbed. Only the main shares of the kinetic energy are given.", "The values leave out spin–orbit coupling.", "The remaining notes are on the crystal's structure and ground state.", "With spin–orbit coupling a gap in r²SCAN is usually too narrow, so it needn't be nearer the real one than the gap without."], "structure": {"cell": {"a": 10.327, "c": 10.749}, "sites": [["Bi", "18f", 0.05, 0.2571, 0.2031], ["In", "3a", 0, 0, 0], ["In", "3b", 0, 0, 0.5], ["O", "18f", 0.0202, 0.1725, 0.8715], ["O", "18f", 0.0562, 0.2017, 0.3936]], "relaxed_in": "r²SCAN", "starting_structure": "a calculated one from the Alexandria database"}, "values": {"infrared_active_lines": 20, "strongest_line_cm-1": 294, "its_intensity_km_per_mol": 2750, "total_intensity_km_per_mol": 9258, "highest_polar_longitudinal_frequency_cm-1": 607, "lines": [{"frequency_cm-1": 50, "symmetry": "Eu (⊥ c)", "relative_intensity": 0, "raman_active": false, "kinetic_energy": "Bi 76%, In 16%"}, {"frequency_cm-1": 53, "symmetry": "Au (∥ c)", "relative_intensity": 0, "raman_active": false, "kinetic_energy": "Bi 91%"}, {"frequency_cm-1": 63, "symmetry": "Eg", "relative_intensity": null, "raman_active": true, "kinetic_energy": "Bi 94%"}, {"frequency_cm-1": 74, "symmetry": "Ag", "relative_intensity": null, "raman_active": true, "kinetic_energy": "Bi 98%"}, {"frequency_cm-1": 87, "symmetry": "Eu (⊥ c)", "relative_intensity": 2, "raman_active": false, "kinetic_energy": "Bi 80%, In 16%"}, {"frequency_cm-1": 87, "symmetry": "Au (∥ c)", "relative_intensity": 0, "raman_active": false, "kinetic_energy": "Bi 68%, In 19%"}, {"frequency_cm-1": 97, "symmetry": "Ag", "relative_intensity": null, "raman_active": true, "kinetic_energy": "Bi 96%"}, {"frequency_cm-1": 106, "symmetry": "Eg", "relative_intensity": null, "raman_active": true, "kinetic_energy": "Bi 93%"}, {"frequency_cm-1": 128, "symmetry": "Eu (⊥ c)", "relative_intensity": 32, "raman_active": false, "kinetic_energy": "O 43%, In 38%, Bi 19%"}, {"frequency_cm-1": 137, "symmetry": "Eg", "relative_intensity": null, "raman_active": true, "kinetic_energy": "Bi 85%, O 15%"}, {"frequency_cm-1": 137, "symmetry": "Ag", "relative_intensity": null, "raman_active": true, "kinetic_energy": "Bi 94%"}, {"frequency_cm-1": 145, "symmetry": "Au (∥ c)", "relative_intensity": 3, "raman_active": false, "kinetic_energy": "O 59%, In 29%"}, {"frequency_cm-1": 161, "symmetry": "Eu (⊥ c)", "relative_intensity": 17, "raman_active": false, "kinetic_energy": "In 40%, O 35%, Bi 25%"}, {"frequency_cm-1": 168, "symmetry": "Au (∥ c)", "relative_intensity": 0, "raman_active": false, "kinetic_energy": "In 79%, Bi 19%"}, {"frequency_cm-1": 179, "symmetry": "Eg", "relative_intensity": null, "raman_active": true, "kinetic_energy": "O 84%, Bi 16%"}, {"frequency_cm-1": 182, "symmetry": "Ag", "relative_intensity": null, "raman_active": true, "kinetic_energy": "O 100%"}, {"frequency_cm-1": 200, "symmetry": "Eu (⊥ c)", "relative_intensity": 22, "raman_active": false, "kinetic_energy": "O 52%, In 35%"}, {"frequency_cm-1": 217, "symmetry": "Au (∥ c)", "relative_intensity": 9, "raman_active": false, "kinetic_energy": "O 79%, Bi 18%"}, {"frequency_cm-1": 223, "symmetry": "Eg", "relative_intensity": null, "raman_active": true, "kinetic_energy": "O 98%"}, {"frequency_cm-1": 234, "symmetry": "Eu (⊥ c)", "relative_intensity": 19, "raman_active": false, "kinetic_energy": "O 78%, In 21%"}, {"frequency_cm-1": 247, "symmetry": "Au (∥ c)", "relative_intensity": 22, "raman_active": false, "kinetic_energy": "O 55%, In 38%"}, {"frequency_cm-1": 270, "symmetry": "Ag", "relative_intensity": null, "raman_active": true, "kinetic_energy": "O 96%", "motion": "stretches Bi–O"}, {"frequency_cm-1": 294, "symmetry": "Eu (⊥ c)", "relative_intensity": 100, "raman_active": false, "kinetic_energy": "O 85%", "motion": "stretches Bi–O"}, {"frequency_cm-1": 296, "symmetry": "Eg", "relative_intensity": null, "raman_active": true, "kinetic_energy": "O 96%", "motion": "stretches Bi–O"}, {"frequency_cm-1": 305, "symmetry": "Ag", "relative_intensity": null, "raman_active": true, "kinetic_energy": "O 95%", "motion": "stretches Bi–O"}, {"frequency_cm-1": 330, "symmetry": "Eg", "relative_intensity": null, "raman_active": true, "kinetic_energy": "O 99%", "motion": "stretches In–O"}, {"frequency_cm-1": 365, "symmetry": "Eu (⊥ c)", "relative_intensity": 25, "raman_active": false, "kinetic_energy": "O 90%", "motion": "stretches In–O and Bi–O"}, {"frequency_cm-1": 385, "symmetry": "Au (∥ c)", "relative_intensity": 5, "raman_active": false, "kinetic_energy": "O 93%", "motion": "stretches Bi–O"}, {"frequency_cm-1": 387, "symmetry": "Ag", "relative_intensity": null, "raman_active": true, "kinetic_energy": "O 100%", "motion": "stretches Bi–O"}, {"frequency_cm-1": 396, "symmetry": "Au (∥ c)", "relative_intensity": 9, "raman_active": false, "kinetic_energy": "O 96%", "motion": "stretches Bi–O"}, {"frequency_cm-1": 436, "symmetry": "Au (∥ c)", "relative_intensity": 2, "raman_active": false, "kinetic_energy": "O 95%", "motion": "stretches In–O"}, {"frequency_cm-1": 447, "symmetry": "Eu (⊥ c)", "relative_intensity": 2, "raman_active": false, "kinetic_energy": "O 97%", "motion": "stretches Bi–O and In–O"}, {"frequency_cm-1": 447, "symmetry": "Eg", "relative_intensity": null, "raman_active": true, "kinetic_energy": "O 97%", "motion": "stretches Bi–O"}, {"frequency_cm-1": 494, "symmetry": "Au (∥ c)", "relative_intensity": 50, "raman_active": false, "kinetic_energy": "O 96%", "motion": "stretches Bi–O and In–O"}, {"frequency_cm-1": 501, "symmetry": "Ag", "relative_intensity": null, "raman_active": true, "kinetic_energy": "O 99%", "motion": "stretches In–O"}, {"frequency_cm-1": 538, "symmetry": "Eg", "relative_intensity": null, "raman_active": true, "kinetic_energy": "O 98%", "motion": "stretches Bi–O"}, {"frequency_cm-1": 564, "symmetry": "Eu (⊥ c)", "relative_intensity": 15, "raman_active": false, "kinetic_energy": "O 97%", "motion": "stretches Bi–O"}, {"frequency_cm-1": 612, "symmetry": "Ag", "relative_intensity": null, "raman_active": true, "kinetic_energy": "O 98%", "motion": "stretches In–O and Bi–O"}]}, "ground_state": {"method": "r²SCAN", "program": "dft", "energy_above_hull_meV_per_atom": 59, "magnetic_order": "none"}, "notes_on_the_results": {"notes": ["The Born charges, as means over directions and each element's atoms, are 4.03 for Bi, 3.53 for In and −2.60 for O. A line's dipole needn't follow from the mean Born charges, since their principal values run from 3.19 to 4.74 for Bi, from 2.78 to 4.29 for In and from −3.91 to −1.52 for O.", "The remaining notes are on the crystal's structure and ground state.", "Without spin–orbit coupling, a wide gap in r²SCAN of an oxide of Bi is typically within about 10% of the measured edge of absorption."]}, "run_times": {"this_property": ["r²SCAN DFPT Γ-point phonons, permittivity and Born charges with their ground state (20 atoms, 54 k-points, further k-points of its own for the field's response): 74 s on 16 vCPUs (AMD EPYC)."]}}